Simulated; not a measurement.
{"material": "amorphous Sc₁O₁.₂₉N₀.₁₄ on InAlAs₂", "family": "amorphous insulators on silicon, germanium and other cubic channels", "design": {"channel": "InAlAs2", "host": "Sc", "guest": null, "share": 0.3, "nitrogen": 0.1}, "what": "one periodic stack of amorphous Sc₁O₁.₂₉N₀.₁₄ and InAlAs₂(001), with two interfaces", "formula": "Al24In24Sc62As40N10O90", "method": "A stack is periodic, with two abrupt interfaces on InAlAs₂(001), and has no native oxide, interlayer, hydrogen or fixed charge. Both of the channel's faces end in Al and In. The insulator has just enough extra anions to take the electrons of the faces' cut bonds. The channel is an unstrained, ordered cell of eight atoms, and not a random alloy. The insulator was melted and quenched between the faces by the learned potential PET-MAD, with every mass set to 25 u, under restraints that keep the channel whole, its back bonds free of anions, the anions apart and the film unpolarised. Then r²SCAN relaxed it for up to about eight steps at one k-point, with the channel's inner planes held, and lined up the two sides by the potentials at their atoms. The insulator's edges are medians over 6 cells of the glass alone, which PET-MAD quenched and r²SCAN relaxed. They are from PBE0 with 1/ε∞ of exact exchange, in one snapshot of PET-MAD's zero-point and 300 K vibrations. The channel's edges are HSE06's at r²SCAN's lattice, with the valence edge raised as spin–orbit coupling raises r²SCAN's. The code is our DFT code, but for the channel's lattice and spin–orbit shift and the glass's ε∞, which are VASP's.", "check_against_measurements": {"summary": "This method failed its check, against internal photoemission from one group on 12 channels and photoemission from seven groups on silicon. Between channels, a change in the insulator's conduction edge over the channel's valence edge was 0.68 eV off (root mean square), where 0.5 was allowed and predicting no change gives 0.70. A change of insulator was 0.69 eV off for electrons, against 0.64, and 0.87 for holes, against 0.92. Without silica, both were about twice as far off as predicting no change. Against internal photoemission, the conduction edges of insulators other than silica lay 0.5 eV too low on silicon, on average, and 0.5 eV too high on germanium. Barriers for holes were 0.7 eV too high on average, and Al₂O₃'s and HfO₂'s on silicon 0.9 to 2.3 eV too high. Nine of the alloy channels weren't compared, SiGe among them. The channel's gap, which the barrier for electrons subtracts, is unchecked, as are the density, the permittivity and the bonds.", "properties": {}}, "caveats": ["The potential feels no long-range field, and it sets where the ions near the interface end up, and so the interface's dipole. Melting eight pairs again in r²SCAN moved their mean barriers by up to 0.7 eV, and the standard errors leave that out.", "A stack has a gap if r²SCAN gives it over 0.3 eV at its one k-point. The others are averaged in, and the mean is unsound if they are the majority.", "By our own rule, a cell is partly crystallised if its cations' strongest Bragg peak is over half a perfect crystal's. Glassy ones have 0.15 to 0.4 of it, and some lie between.", "The hybrid's gaps of these glasses can miss those of real films by about 2 eV either way. Silica's is 9.9 eV against a measured 8.9 (Afanas'ev and Stesmans, 2000)."], "this_stack": {"electron_barrier_ev": 1.4, "hole_barrier_ev": 2.294, "r2scan_gap_at_one_k_point_ev": 1.63}, "mean_of_all_stacks": {"electron_barrier_ev": 1.767, "hole_barrier_ev": 1.927, "percent_with_a_gap": 100.0}, "partly_crystallised": false, "strongest_bragg_peak_of_the_cations": 0.302, "mean_atom_of_the_channel_faces": {"bonds_to_insulator_anions": 2.062, "bonds_to_insulator_cations": 0.375, "bonds_along_the_face": 0.0, "share_with_under_four_bonds": 0.0}, "largest_force_left_ev_angstrom": 0.045, "quench_ps": 13.8, "structure_from_learned_potential": {"lattice_angstrom": [[11.771, 0.0, 0.0], [0.0, 11.771, 0.0], [0.0, 0.0, 31.765]], "sites_fractional": [["Al", 0.0282, 0.0006, 0.4716], ["In", 0.2476, 0.2691, 0.4713], ["Al", 0.0721, 0.4957, 0.4943], ["In", 0.2494, 0.7437, 0.4588], ["Al", 0.5281, 0.0281, 0.4557], ["In", 0.7418, 0.2194, 0.4569], ["Al", 0.5318, 0.5107, 0.4685], ["In", 0.794, 0.7983, 0.4698], ["As", 0.1098, 0.3842, 0.421], ["As", 0.3838, 0.1392, 0.4179], ["As", 0.1158, 0.8755, 0.416], ["As", 0.4061, 0.629, 0.4188], ["As", 0.6167, 0.3712, 0.4177], ["As", 0.9095, 0.1228, 0.4193], ["As", 0.6279, 0.8767, 0.4173], ["As", 0.901, 0.6312, 0.4279], ["Al", 0.0061, 0.257, 0.3716], ["In", 0.2542, 0.0041, 0.3713], ["Al", 0.9955, 0.7481, 0.3725], ["In", 0.2542, 0.5013, 0.3734], ["Al", 0.5005, 0.2536, 0.3698], ["In", 0.7612, 0.006, 0.3712], ["Al", 0.5088, 0.7559, 0.3703], ["In", 0.7602, 0.5122, 0.3756], ["As", 0.1142, 0.125, 0.3242], ["As", 0.3858, 0.375, 0.3242], ["As", 0.1142, 0.625, 0.3242], ["As", 0.3858, 0.875, 0.3242], ["As", 0.6142, 0.125, 0.3242], ["As", 0.8858, 0.375, 0.3242], ["As", 0.6142, 0.625, 0.3242], ["As", 0.8858, 0.875, 0.3242], ["Al", 0.0, 0.0, 0.2779], ["In", 0.25, 0.25, 0.2779], ["Al", 0.0, 0.5, 0.2779], ["In", 0.25, 0.75, 0.2779], ["Al", 0.5, 0.0, 0.2779], ["In", 0.75, 0.25, 0.2779], ["Al", 0.5, 0.5, 0.2779], ["In", 0.75, 0.75, 0.2779], ["As", 0.1142, 0.375, 0.2316], ["As", 0.3858, 0.125, 0.2316], ["As", 0.1142, 0.875, 0.2316], ["As", 0.3858, 0.625, 0.2316], ["As", 0.6142, 0.375, 0.2316], ["As", 0.8858, 0.125, 0.2316], ["As", 0.6142, 0.875, 0.2316], ["As", 0.8858, 0.625, 0.2316], ["Al", 0.0, 0.25, 0.1853], ["In", 0.25, 0.0, 0.1853], ["Al", 0.0, 0.75, 0.1853], ["In", 0.25, 0.5, 0.1853], ["Al", 0.5, 0.25, 0.1853], ["In", 0.75, 0.0, 0.1853], ["Al", 0.5, 0.75, 0.1853], ["In", 0.75, 0.5, 0.1853], ["As", 0.1142, 0.125, 0.139], ["As", 0.3858, 0.375, 0.139], ["As", 0.1142, 0.625, 0.139], ["As", 0.3858, 0.875, 0.139], ["As", 0.6142, 0.125, 0.139], ["As", 0.8858, 0.375, 0.139], ["As", 0.6142, 0.625, 0.139], ["As", 0.8858, 0.875, 0.139], ["Al", 0.9931, 0.9992, 0.0908], ["In", 0.2425, 0.2544, 0.092], ["Al", 0.0003, 0.5014, 0.0929], ["In", 0.2657, 0.7353, 0.0934], ["Al", 0.4964, 0.004, 0.0917], ["In", 0.7564, 0.2399, 0.0919], ["Al", 0.4997, 0.5013, 0.0914], ["In", 0.7527, 0.7521, 0.0895], ["As", 0.1093, 0.3826, 0.045], ["As", 0.3708, 0.1243, 0.0461], ["As", 0.1092, 0.8484, 0.0517], ["As", 0.4025, 0.632, 0.0393], ["As", 0.598, 0.3541, 0.0504], ["As", 0.8806, 0.1153, 0.0381], ["As", 0.6208, 0.8906, 0.0443], ["As", 0.8939, 0.6223, 0.0419], ["Al", 0.9725, 0.2745, 0.9987], ["In", 0.2516, 0.9614, 0.0104], ["Al", 0.0605, 0.709, 0.9964], ["In", 0.2714, 0.4829, 0.9994], ["Al", 0.4735, 0.2542, 0.9941], ["In", 0.6888, 0.0518, 0.9891], ["Al", 0.4988, 0.796, 0.993], ["In", 0.7535, 0.4682, 0.0155], ["Sc", 0.9761, 0.5431, 0.5902], ["N", 0.0365, 0.4903, 0.7376], ["Sc", 0.9134, 0.0544, 0.7582], ["Sc", 0.5873, 0.1529, 0.7746], ["O", 0.9276, 0.1213, 0.8177], ["Sc", 0.4602, 0.9193, 0.8286], ["Sc", 0.569, 0.8905, 0.7136], ["O", 0.6708, 0.5687, 0.737], ["Sc", 0.2171, 0.6404, 0.6296], ["Sc", 0.1485, 0.3646, 0.6315], ["O", 0.817, 0.9082, 0.8529], ["Sc", 0.8864, 0.6641, 0.9323], ["Sc", 0.0242, 0.3435, 0.8985], ["O", 0.6474, 0.5321, 0.5036], ["Sc", 0.789, 0.3869, 0.9239], ["O", 0.6648, 0.7554, 0.6613], ["O", 0.4479, 0.1179, 0.6417], ["O", 0.6031, 0.2309, 0.7169], ["O", 0.2964, 0.6806, 0.5717], ["O", 0.5727, 0.47, 0.6602], ["Sc", 0.5411, 0.6942, 0.7855], ["O", 0.5424, 0.9761, 0.7746], ["O", 0.8916, 0.7079, 0.6992], ["N", 0.0941, 0.9085, 0.8471], ["Sc", 0.5942, 0.0464, 0.6225], ["O", 0.9746, 0.9276, 0.6865], ["Sc", 0.6817, 0.3915, 0.7388], ["O", 0.4267, 0.5022, 0.5075], ["Sc", 0.0242, 0.6006, 0.6887], ["Sc", 0.9601, 0.8011, 0.828], ["O", 0.5291, 0.9057, 0.5909], ["O", 0.0982, 0.2506, 0.5887], ["O", 0.3822, 0.3802, 0.7149], ["O", 0.8247, 0.341, 0.7684], ["Sc", 0.5362, 0.512, 0.5578], ["O", 0.4836, 0.5423, 0.8826], ["O", 0.5578, 0.6659, 0.5839], ["O", 0.6883, 0.2054, 0.6329], ["O", 0.0632, 0.6961, 0.6034], ["O", 0.8439, 0.336, 0.5913], ["Sc", 0.7449, 0.162, 0.6918], ["Sc", 0.6024, 0.6112, 0.9216], ["Sc", 0.8024, 0.6754, 0.7496], ["Sc", 0.1055, 0.0796, 0.5745], ["O", 0.4176, 0.184, 0.7601], ["O", 0.6374, 0.3807, 0.5722], ["Sc", 0.0757, 0.8445, 0.7334], ["O", 0.397, 0.8957, 0.9794], ["Sc", 0.1156, 0.5794, 0.8994], ["Sc", 0.0899, 0.1141, 0.6921], ["O", 0.2721, 0.1037, 0.6987], ["Sc", 0.3671, 0.3311, 0.911], ["Sc", 0.5648, 0.4137, 0.8496], ["Sc", 0.2828, 0.0669, 0.7625], ["O", 0.8836, 0.642, 0.8023], ["Sc", 0.8164, 0.8546, 0.6714], ["N", 0.2439, 0.4669, 0.7872], ["O", 0.3981, 0.7518, 0.8172], ["O", 0.73, 0.8308, 0.5344], ["O", 0.8442, 0.3357, 0.9828], ["Sc", 0.6042, 0.9691, 0.5364], ["O", 0.741, 0.426, 0.8565], ["O", 0.0311, 0.4484, 0.8402], ["O", 0.3223, 0.2976, 0.6386], ["Sc", 0.0699, 0.8773, 0.9115], ["O", 0.4897, 0.533, 0.797], ["N", 0.5415, 0.1365, 0.9622], ["Sc", 0.877, 0.9468, 0.558], ["Sc", 0.3208, 0.7845, 0.6985], ["Sc", 0.6022, 0.135, 0.8963], ["O", 0.7294, 0.0339, 0.5749], ["Sc", 0.2806, 0.5131, 0.544], ["Sc", 0.7798, 0.4551, 0.5352], ["O", 0.6873, 0.4989, 0.9546], ["N", 0.1419, 0.7363, 0.686], ["O", 0.8526, 0.8393, 0.6125], ["O", 0.9204, 0.166, 0.7073], ["O", 0.3995, 0.6512, 0.6545], ["Sc", 0.3927, 0.2074, 0.5817], ["O", 0.1469, 0.6158, 0.966], ["O", 0.9828, 0.7905, 0.9608], ["O", 0.3964, 0.4555, 0.5879], ["O", 0.1875, 0.4049, 0.5102], ["Sc", 0.0693, 0.8582, 0.6357], ["O", 0.1582, 0.4997, 0.5915], ["O", 0.7841, 0.3547, 0.6884], ["Sc", 0.395, 0.4549, 0.6516], ["O", 0.2127, 0.6486, 0.8529], ["O", 0.546, 0.1404, 0.5669], ["Sc", 0.4088, 0.2149, 0.693], ["O", 0.1471, 0.6305, 0.5043], ["Sc", 0.8616, 0.0643, 0.8806], ["Sc", 0.6883, 0.8422, 0.8905], ["Sc", 0.5711, 0.6306, 0.6839], ["Sc", 0.8014, 0.2702, 0.8258], ["O", 0.9896, 0.4682, 0.6488], ["O", 0.1299, 0.0315, 0.6387], ["O", 0.3054, 0.9805, 0.818], ["N", 0.9905, 0.698, 0.8823], ["O", 0.7936, 0.2826, 0.5154], ["N", 0.3856, 0.3678, 0.972], ["Sc", 0.1533, 0.7661, 0.5486], ["O", 0.7286, 0.0194, 0.9205], ["Sc", 0.1429, 0.1282, 0.9257], ["N", 0.9572, 0.4645, 0.5309], ["Sc", 0.9439, 0.3514, 0.7123], ["Sc", 0.1986, 0.4179, 0.7257], ["O", 0.8918, 0.8858, 0.7723], ["Sc", 0.0998, 0.0811, 0.8251], ["O", 0.0576, 0.9064, 0.5723], ["Sc", 0.3054, 0.0241, 0.5159], ["O", 0.2067, 0.972, 0.9429], ["Sc", 0.3988, 0.0285, 0.9365], ["O", 0.6101, 0.8249, 0.8342], ["O", 0.4807, 0.7317, 0.7281], ["O", 0.8633, 0.2503, 0.8881], ["Sc", 0.7168, 0.7308, 0.59], ["Sc", 0.4284, 0.7667, 0.6021], ["O", 0.2016, 0.1999, 0.7935], ["Sc", 0.3549, 0.5663, 0.8371], ["N", 0.9294, 0.488, 0.9165], ["O", 0.9947, 0.0285, 0.9149], ["O", 0.1342, 0.0721, 0.502], ["O", 0.27, 0.8379, 0.63], ["O", 0.1075, 0.2904, 0.6926], ["O", 0.3389, 0.2023, 0.5214], ["O", 0.1989, 0.4147, 0.8964], ["O", 0.4602, 0.9656, 0.4995], ["O", 0.3126, 0.1687, 0.9198], ["O", 0.2917, 0.0573, 0.5793], ["O", 0.683, 0.7979, 0.7545], ["Sc", 0.7228, 0.9238, 0.796], ["O", 0.1116, 0.2066, 0.8697], ["O", 0.0872, 0.7374, 0.7847], ["Sc", 0.8679, 0.5543, 0.8554], ["O", 0.2249, 0.5007, 0.6705], ["O", 0.5882, 0.3277, 0.792], ["O", 0.6874, 0.9894, 0.6766], ["O", 0.4946, 0.0002, 0.8848], ["O", 0.7422, 0.0726, 0.7559], ["O", 0.2482, 0.8575, 0.5113], ["O", 0.6864, 0.1411, 0.8374], ["O", 0.7966, 0.5795, 0.5862], ["O", 0.6453, 0.0844, 0.4841], ["O", 0.0896, 0.0353, 0.7532], ["Sc", 0.4129, 0.3693, 0.7773], ["Sc", 0.2012, 0.3384, 0.8321], ["Sc", 0.7142, 0.3826, 0.631], ["O", 0.5479, 0.2968, 0.8938], ["Sc", 0.0869, 0.5603, 0.7944], ["Sc", 0.709, 0.2082, 0.5655], ["O", 0.9208, 0.9177, 0.4954], ["O", 0.3768, 0.363, 0.8422], ["O", 0.0576, 0.252, 0.9544], ["O", 0.4283, 0.9137, 0.6817], ["Sc", 0.2233, 0.8164, 0.8143], ["N", 0.7463, 0.6792, 0.8942], ["Sc", 0.31, 0.0063, 0.6424], ["O", 0.2477, 0.8714, 0.7477], ["O", 0.9424, 0.1082, 0.5568], ["O", 0.5718, 0.7636, 0.9465], ["Sc", 0.9595, 0.2845, 0.5513]]}, "structure_after_r2scan": {"lattice_angstrom": [[11.771, 0.0, 0.0], [0.0, 11.771, 0.0], [0.0, 0.0, 31.765]], "sites_fractional": [["Al", 0.0255, 0.0004, 0.4702], ["In", 0.2404, 0.2623, 0.4716], ["Al", 0.0724, 0.4909, 0.4933], ["In", 0.2452, 0.7405, 0.4584], ["Al", 0.5239, 0.0279, 0.4542], ["In", 0.7388, 0.2179, 0.4563], ["Al", 0.5297, 0.5108, 0.469], ["In", 0.7928, 0.8007, 0.4659], ["As", 0.1071, 0.3797, 0.4205], ["As", 0.3812, 0.1419, 0.4175], ["As", 0.1149, 0.8741, 0.4154], ["As", 0.4042, 0.6284, 0.4193], ["As", 0.6149, 0.3716, 0.4181], ["As", 0.907, 0.1226, 0.4186], ["As", 0.6238, 0.8757, 0.4162], ["As", 0.8998, 0.6318, 0.4269], ["Al", 0.0042, 0.2553, 0.3708], ["In", 0.2541, 0.0038, 0.3714], ["Al", 0.9949, 0.7477, 0.3719], ["In", 0.2528, 0.4992, 0.374], ["Al", 0.5004, 0.2539, 0.3697], ["In", 0.7591, 0.0046, 0.371], ["Al", 0.5064, 0.7545, 0.3699], ["In", 0.7594, 0.5112, 0.3758], ["As", 0.1142, 0.125, 0.3242], ["As", 0.3858, 0.375, 0.3242], ["As", 0.1142, 0.625, 0.3242], ["As", 0.3858, 0.875, 0.3242], ["As", 0.6142, 0.125, 0.3242], ["As", 0.8858, 0.375, 0.3242], ["As", 0.6142, 0.625, 0.3242], ["As", 0.8858, 0.875, 0.3242], ["Al", 0.0, 0.0, 0.2779], ["In", 0.25, 0.25, 0.2779], ["Al", 0.0, 0.5, 0.2779], ["In", 0.25, 0.75, 0.2779], ["Al", 0.5, 0.0, 0.2779], ["In", 0.75, 0.25, 0.2779], ["Al", 0.5, 0.5, 0.2779], ["In", 0.75, 0.75, 0.2779], ["As", 0.1142, 0.375, 0.2316], ["As", 0.3858, 0.125, 0.2316], ["As", 0.1142, 0.875, 0.2316], ["As", 0.3858, 0.625, 0.2316], ["As", 0.6142, 0.375, 0.2316], ["As", 0.8858, 0.125, 0.2316], ["As", 0.6142, 0.875, 0.2316], ["As", 0.8858, 0.625, 0.2316], ["Al", 0.0, 0.25, 0.1853], ["In", 0.25, 0.0, 0.1853], ["Al", 0.0, 0.75, 0.1853], ["In", 0.25, 0.5, 0.1853], ["Al", 0.5, 0.25, 0.1853], ["In", 0.75, 0.0, 0.1853], ["Al", 0.5, 0.75, 0.1853], ["In", 0.75, 0.5, 0.1853], ["As", 0.1142, 0.125, 0.139], ["As", 0.3858, 0.375, 0.139], ["As", 0.1142, 0.625, 0.139], ["As", 0.3858, 0.875, 0.139], ["As", 0.6142, 0.125, 0.139], ["As", 0.8858, 0.375, 0.139], ["As", 0.6142, 0.625, 0.139], ["As", 0.8858, 0.875, 0.139], ["Al", 0.9927, 0.9988, 0.0907], ["In", 0.2425, 0.254, 0.0921], ["Al", 0.0009, 0.5002, 0.0929], ["In", 0.2635, 0.7373, 0.0932], ["Al", 0.4961, 0.0033, 0.0913], ["In", 0.7554, 0.2403, 0.092], ["Al", 0.4991, 0.5013, 0.0912], ["In", 0.7518, 0.7529, 0.0899], ["As", 0.1083, 0.3805, 0.0444], ["As", 0.3689, 0.1228, 0.0451], ["As", 0.1038, 0.846, 0.0511], ["As", 0.4009, 0.6323, 0.039], ["As", 0.5939, 0.3513, 0.0502], ["As", 0.8773, 0.1134, 0.0383], ["As", 0.6191, 0.8883, 0.0434], ["As", 0.8913, 0.6208, 0.0427], ["Al", 0.9689, 0.2724, 0.9993], ["In", 0.2486, 0.9567, 0.0103], ["Al", 0.0513, 0.7065, 0.9964], ["In", 0.2702, 0.4816, 0.9996], ["Al", 0.4708, 0.2544, 0.9932], ["In", 0.685, 0.0503, 0.9891], ["Al", 0.496, 0.7937, 0.9924], ["In", 0.7505, 0.4668, 0.0163], ["Sc", 0.9764, 0.5436, 0.587], ["N", 0.0252, 0.4813, 0.7363], ["Sc", 0.9051, 0.0432, 0.7602], ["Sc", 0.5791, 0.1466, 0.7751], ["O", 0.9216, 0.1128, 0.8187], ["Sc", 0.4466, 0.9194, 0.8301], ["Sc", 0.5668, 0.8735, 0.7119], ["O", 0.6668, 0.5574, 0.7365], ["Sc", 0.2132, 0.6339, 0.6297], ["Sc", 0.138, 0.3616, 0.631], ["O", 0.8086, 0.9017, 0.8531], ["Sc", 0.8756, 0.6548, 0.9326], ["Sc", 0.0185, 0.3378, 0.8979], ["O", 0.6445, 0.5314, 0.5043], ["Sc", 0.7849, 0.3812, 0.9249], ["O", 0.653, 0.755, 0.6727], ["O", 0.4443, 0.1087, 0.6422], ["O", 0.5954, 0.2212, 0.7164], ["O", 0.2969, 0.679, 0.5723], ["O", 0.5659, 0.4586, 0.6618], ["Sc", 0.5268, 0.6927, 0.789], ["O", 0.5319, 0.9725, 0.777], ["O", 0.8836, 0.701, 0.699], ["N", 0.083, 0.8996, 0.8478], ["Sc", 0.5909, 0.0384, 0.6217], ["O", 0.9708, 0.9165, 0.6844], ["Sc", 0.6732, 0.3825, 0.7384], ["O", 0.4254, 0.5016, 0.5079], ["Sc", 0.0138, 0.5919, 0.6874], ["Sc", 0.9495, 0.7933, 0.8286], ["O", 0.53, 0.8968, 0.5893], ["O", 0.0921, 0.2473, 0.5878], ["O", 0.3716, 0.3725, 0.7148], ["O", 0.8158, 0.3275, 0.7686], ["Sc", 0.5322, 0.5077, 0.5589], ["O", 0.4766, 0.5358, 0.8827], ["O", 0.5571, 0.6591, 0.588], ["O", 0.6835, 0.196, 0.6328], ["O", 0.0617, 0.694, 0.6018], ["O", 0.8359, 0.3323, 0.5908], ["Sc", 0.7377, 0.1494, 0.6929], ["Sc", 0.5948, 0.6058, 0.9218], ["Sc", 0.7922, 0.672, 0.7497], ["Sc", 0.1016, 0.0764, 0.5746], ["O", 0.4092, 0.178, 0.7602], ["O", 0.6322, 0.3767, 0.5727], ["Sc", 0.0678, 0.8335, 0.7331], ["O", 0.3935, 0.8926, 0.9789], ["Sc", 0.1097, 0.5767, 0.9013], ["Sc", 0.0826, 0.1062, 0.6927], ["O", 0.2667, 0.0951, 0.6986], ["Sc", 0.3577, 0.3273, 0.9104], ["Sc", 0.5568, 0.409, 0.8491], ["Sc", 0.2746, 0.0627, 0.7625], ["O", 0.8773, 0.6292, 0.8009], ["Sc", 0.8116, 0.847, 0.6698], ["N", 0.2316, 0.4635, 0.7867], ["O", 0.3863, 0.7524, 0.8178], ["O", 0.7244, 0.8293, 0.5293], ["O", 0.8406, 0.3345, 0.9837], ["Sc", 0.5991, 0.9668, 0.5347], ["O", 0.7326, 0.4168, 0.8574], ["O", 0.0197, 0.4287, 0.8373], ["O", 0.3182, 0.2898, 0.638], ["Sc", 0.0627, 0.8724, 0.913], ["O", 0.4781, 0.5287, 0.7978], ["N", 0.5392, 0.1366, 0.9621], ["Sc", 0.8738, 0.9445, 0.5562], ["Sc", 0.3147, 0.7754, 0.7001], ["Sc", 0.5948, 0.1321, 0.8963], ["O", 0.7248, 0.0309, 0.5725], ["Sc", 0.2791, 0.5117, 0.5437], ["Sc", 0.7767, 0.4516, 0.5348], ["O", 0.6906, 0.5023, 0.9548], ["N", 0.1356, 0.7265, 0.6856], ["O", 0.8341, 0.833, 0.6097], ["O", 0.9126, 0.1529, 0.7087], ["O", 0.3919, 0.6424, 0.6555], ["Sc", 0.3861, 0.2015, 0.5821], ["O", 0.1402, 0.6165, 0.9657], ["O", 0.9721, 0.7835, 0.9599], ["O", 0.392, 0.4515, 0.5882], ["O", 0.1901, 0.4044, 0.5086], ["Sc", 0.0725, 0.8529, 0.6356], ["O", 0.1567, 0.496, 0.5905], ["O", 0.7802, 0.3443, 0.6889], ["Sc", 0.3884, 0.4471, 0.6518], ["O", 0.2072, 0.648, 0.8552], ["O", 0.5393, 0.1338, 0.5668], ["Sc", 0.4034, 0.2076, 0.6932], ["O", 0.1443, 0.6282, 0.5045], ["Sc", 0.8559, 0.0571, 0.8814], ["Sc", 0.68, 0.837, 0.8921], ["Sc", 0.5622, 0.6194, 0.6873], ["Sc", 0.7989, 0.2624, 0.8274], ["O", 0.9859, 0.4683, 0.6443], ["O", 0.1251, 0.0283, 0.6384], ["O", 0.2872, 0.978, 0.8182], ["N", 0.9786, 0.6861, 0.8814], ["O", 0.7878, 0.2779, 0.5152], ["N", 0.3837, 0.3681, 0.9709], ["Sc", 0.1535, 0.7645, 0.5488], ["O", 0.7207, 0.014, 0.9206], ["Sc", 0.1354, 0.1229, 0.9266], ["N", 0.9566, 0.4556, 0.529], ["Sc", 0.9328, 0.3359, 0.7168], ["Sc", 0.1891, 0.4099, 0.7252], ["O", 0.8796, 0.8742, 0.7716], ["Sc", 0.0973, 0.0709, 0.8257], ["O", 0.0519, 0.9031, 0.5719], ["Sc", 0.3017, 0.021, 0.5156], ["O", 0.1995, 0.9657, 0.9431], ["Sc", 0.3937, 0.0302, 0.9384], ["O", 0.5949, 0.8258, 0.838], ["O", 0.4694, 0.7219, 0.7301], ["O", 0.8566, 0.2425, 0.8894], ["Sc", 0.714, 0.7281, 0.5815], ["Sc", 0.4271, 0.7618, 0.6052], ["O", 0.191, 0.196, 0.7915], ["Sc", 0.3413, 0.555, 0.8382], ["N", 0.9244, 0.4811, 0.9156], ["O", 0.9879, 0.0221, 0.9158], ["O", 0.1315, 0.0719, 0.5007], ["O", 0.2594, 0.8329, 0.6296], ["O", 0.0973, 0.2821, 0.6923], ["O", 0.3331, 0.198, 0.5221], ["O", 0.1896, 0.4131, 0.8951], ["O", 0.4557, 0.965, 0.4977], ["O", 0.3035, 0.1671, 0.9222], ["O", 0.287, 0.051, 0.5794], ["O", 0.6676, 0.7865, 0.7603], ["Sc", 0.7091, 0.9178, 0.7979], ["O", 0.107, 0.1976, 0.8698], ["O", 0.078, 0.7288, 0.785], ["Sc", 0.8561, 0.5494, 0.8556], ["O", 0.2168, 0.4926, 0.67], ["O", 0.5762, 0.3247, 0.7906], ["O", 0.6841, 0.9819, 0.6759], ["O", 0.4817, 0.0053, 0.8851], ["O", 0.7328, 0.0631, 0.7563], ["O", 0.2447, 0.8555, 0.5103], ["O", 0.679, 0.1387, 0.837], ["O", 0.801, 0.5837, 0.5793], ["O", 0.64, 0.0846, 0.4828], ["O", 0.0812, 0.0261, 0.7534], ["Sc", 0.4028, 0.364, 0.7775], ["Sc", 0.1869, 0.3328, 0.8308], ["Sc", 0.7071, 0.3692, 0.6322], ["O", 0.5336, 0.2907, 0.8924], ["Sc", 0.0685, 0.5504, 0.7934], ["Sc", 0.7009, 0.2043, 0.5647], ["O", 0.9177, 0.9173, 0.4935], ["O", 0.3643, 0.3608, 0.8415], ["O", 0.0511, 0.2485, 0.9543], ["O", 0.4265, 0.8965, 0.6779], ["Sc", 0.2124, 0.8069, 0.8153], ["N", 0.7374, 0.6713, 0.8925], ["Sc", 0.3049, 0.0, 0.6425], ["O", 0.239, 0.8633, 0.747], ["O", 0.9389, 0.1035, 0.556], ["O", 0.5683, 0.7614, 0.9455], ["Sc", 0.9522, 0.2795, 0.5512]]}, "definitions": "The barrier for holes is the channel's valence edge less the insulator's, and that for electrons is the insulator's conduction edge less the channel's. By our own rule, the glass's valence edge passes over one filled level for every 20 anions, which in oxides usually puts it 0.2 to 0.7 eV under the highest, and with nitrogen can put it further. Its conduction edge passes over up to as many empty levels that are spread over fewer than ten atoms.", "run_times": ["r²SCAN and HSE06 on the channel's crystal in our DFT code (8 atoms): 322 s on 16 vCPUs (Intel Xeon).", "melt, quench and vibrations of the glass with PET-MAD, 6 runs (107 atoms): 2,250 to 2,379 s each on 4 vCPUs (AMD EPYC).", "r²SCAN relaxation of the glass in our DFT code, 6 runs (107 atoms): 133 to 619 s each on 16 vCPUs (AMD EPYC, Intel Xeon).", "levels of the glass in our DFT code, once with HSE06 and twice with dielectric-dependent PBE0, 6 runs (107 atoms): 190 to 621 s each on 16 vCPUs (AMD EPYC, Intel Xeon).", "melt and quench of the insulator on the channel with PET-MAD, 10 runs (250 atoms): 735 to 2,441 s each on 16 vCPUs (AMD EPYC, Intel Xeon).", "r²SCAN relaxation of the stack in our DFT code, 10 runs (250 atoms): 259 to 1,109 s each on 16 vCPUs (AMD EPYC, Intel Xeon)."]}